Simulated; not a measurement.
{"what": "Modifying a surface, as before an etch: added Cl, on bare TiN(100)", "coverage": "12 Cl atoms in the cell, which is 16.8 per nm², or 3/2 for each (1×1) cell of the unreconstructed face", "series": "The coverage changes, through 1, 2, 4, 6, 8 and 12 in the cell.", "method": "Plane-wave PAW DFT in our DFT code, with a smooth cutoff centred on 570 eV, a shifted 4×4 mesh, a dipole correction, and Gaussian smearing of 0.2 eV, extrapolated to zero. Slabs and gases were relaxed in r²SCAN+rVV10. RPBE and rev-vdW-DF2 are single points on the r²SCAN+rVV10 structures and lattice, and of those only rev-vdW-DF2 has dispersion. The cell keeps the untreated lattice, so a modified layer can be strained. Energies have no zero-point, thermal or spin–orbit terms, and none is a barrier. Each slab's energy had a search for lower electronic states, spin-polarised ones included. Each gas is the lowest of a few shapes, in each functional's own lowest spin, which needn't be the measured ground state.", "starting_surface": "Ti₃₂N₃₂, over 71.4 Å². The slab was cut from the bulk crystal, with 4 atomic layers. The lowest 2 are held at the bulk's places.", "search": "Basin hopping with short anneals, on the learned potentials PET-MAD-XS and PET-MAD-S (1.6), which have no spin, tried 13,247 structures, with the added atoms on the surface, in its bonds and beneath it. From the lowest, 200 more were tried on another learned potential. The lowest structures on like materials and with other added elements were also tried here, first on a learned potential. The surface's own atoms could move, but none was added or lost. A structure didn't count if a molecule had come off, if two like added atoms had bonded, if one lay among the held atoms, or if it stood over 6 Å above the starting top. DFT calculated 20 of them and relaxed 3, with PET-MAD-S choosing the optimiser's steps. DFT ranked them without spin, apart from the few that had a search for lower states, and then tried 19 of the others again with spin. The lowest in this cell needn't be the real surface's form, nor one that it can reach.", "known_errors": "This surface's values haven't been checked against measurements. On elemental metals, r²SCAN+rVV10 overbound 14 measured adatoms by a mean 12% of their bonds (0.41 eV), and RPBE erred by 5%. Against nine measured enthalpies of reactions among main-group gases, the bare electronic energies were off by a mean 2% (0.16 eV) in r²SCAN+rVV10, 8% in RPBE, 5% in rev-vdW-DF2 and 2% in HSE06. Against four of tungsten's fluorides, which also lack spin–orbit coupling, r²SCAN+rVV10 overbound by a mean 7% (0.9 eV). Removal energies haven't been checked against measurements, and aren't etch rates. They can jump by several eV between coverages, with how well the hole heals. Of about 1,600 whose remaining atoms another calculation also reached, a fifth were over 10% lower with the rest in its lowest known form. RPBE's removal energies can be far below the others'. In one test each on Si, TiN and HfO₂, relaxing the slabs in RPBE at its own volume raised them by 1, 5 and 19% (up to 0.65 eV), which closed under a fifth of that difference. A second search, twice as hard and from another seed, ended over 0.05 eV a cell above or below the first in 3 of 78 plain overlayers, and in 33 of 76 rebuilt layers. Those 33 differed by a median 3% of the mean reaction energy (0.04 eV), and four by over 10%. On the same structures and one k-point, VASP differed from our DFT code by a mean 0.7% in both 173 reaction energies (0.01 eV) and 100 removal energies (0.03 eV). Lower structures can still have been missed. A rebuilt layer's shift of levels depends on the structure that its search ended in, which all the methods share. In 76 such layers a second search moved it by a mean 22% (0.24 eV) in r²SCAN+rVV10, and by up to 2 eV, with a change of sign. It moved 78 plain overlayers' shifts by a mean 4%, and seven of those by 0.05 to 0.5 eV. We relaxed six structures on this face again in r²SCAN+rVV10, on a slab with two more free layers. That raised their mean reaction energies by 1 to 5% (0.05 to 0.13 eV), and moved their changes of the work function by at most 4%.", "doubts": ["Some of these results are doubtful; see the notes after them."], "lowest_structure_in_r²SCAN+rVV10": "Back bonds broken in the cell: 10. Added atoms that lie beneath a neighbour: 4. Atoms other than H, N, O, S and halogens that lie over 1.2 Å from the starting places that they best match: 2 Ti (up to 5.4 Å; 2 lifted by over 1.5 Å, and at most 4.5).", "reaction_energies_eV (negative is downhill)": [{"reaction": "1/2 Cl₂(g) → Cl(surface)", "mean_from_the_starting_surface": {"r²SCAN+rVV10": -1.77, "RPBE": -1.26, "rev-vdW-DF2": -1.53}, "methods_on_its_sign": "they agree", "mean_from_8_to_12_in_the_cell": {"r²SCAN+rVV10": -1.2, "RPBE": -1.03, "rev-vdW-DF2": -1.0}}, {"reaction": "Cl(g) → Cl(surface)", "mean_from_the_starting_surface": {"r²SCAN+rVV10": -3.08, "RPBE": -2.56, "rev-vdW-DF2": -2.94}, "methods_on_its_sign": "they agree"}, {"reaction": "HCl(g) → Cl(surface) + 1/2 H₂(g)", "mean_from_the_starting_surface": {"r²SCAN+rVV10": -0.81, "RPBE": -0.36, "rev-vdW-DF2": -0.67}, "methods_on_its_sign": "they agree"}], "taking_off_an_atom": {"about": "The energy to take one atom of the surface into the gas, alone or with ligands from within 5 Å. PET-MAD-S ranked up to 12 unlike atoms that have enough within that reach, mostly with only their own and the nearest others, and DFT relaxed what the easiest of those left behind. That had no further search, so each value is an upper bound on its reaction's energy in this cell. A lone atom was taken from a modified site. Bonds and moves are net changes, since a like atom can drop into the hole. Only these products were tried.", "from_this_surface": [{"leaves_as": "TiCl₃(g)", "its_unpaired_electrons_in_r²SCAN+rVV10": 1, "energy_eV": {"r²SCAN+rVV10": 1.86, "RPBE": 0.45, "rev-vdW-DF2": 1.95}, "methods_on_the_sign": "they agree", "bonds_cut": {"Ti–Cl": 2}, "its_ligands": "It had 3 of its 3 ligands already.", "atoms_tried": 2, "largest_move_of_the_rest_Å": 0.48}, {"leaves_as": "TiCl₄(g)", "its_unpaired_electrons_in_r²SCAN+rVV10": 0, "energy_eV": {"r²SCAN+rVV10": 0.53, "RPBE": -1.48, "rev-vdW-DF2": 0.38}, "methods_on_the_sign": "they disagree, though the two with dispersion agree", "bonds_cut": {"Ti–Cl": 2}, "net_bonds_gained_by_the_rest": {"Ti–Cl": 1}, "its_ligands": "It had 4 of its 4 ligands already.", "atoms_tried": 2, "largest_move_of_the_rest_Å": 2.26}], "from_the_starting_surface": [{"leaves_as": "Ti(g)", "its_unpaired_electrons_in_r²SCAN+rVV10": 4, "energy_eV": {"r²SCAN+rVV10": 8.52, "RPBE": 8.07, "rev-vdW-DF2": 9.17}, "methods_on_the_sign": "they agree", "bonds_cut": {"Ti–N": 5}, "atoms_tried": 1, "largest_move_of_the_rest_Å": 0.13}]}, "the_modified_layer": {"about": "All in r²SCAN+rVV10, as means over each group. For the surface's own atoms, two numbers are the values before and after the modification. Bonds are judged by distance. A back bond joins two of the starting surface's atoms, other than H and terminal groups, and counts as broken once it's 25% longer or another atom has gone into it. ICOHP (more negative for a stronger covalent bond, and not a bond energy) and the bond order ICOBI come from our DFT code's own, still provisional projection, and compare only between bonds of the same elements. Bader's charges are left out where their basins are in doubt. Löwdin's depend on the projection, and show only trends.", "added_atoms": [{"atoms": "8 Cl, bonded to 1 Ti", "height_over_those_Å": 1.3, "Bader_charge_e": -0.49, "Löwdin_charge_e": -0.21, "Cl–Ti": {"length_Å": 2.195, "range_Å": [2.17, 2.29], "ICOHP_eV": -4.89, "ICOBI": 1.08}}, {"atoms": "4 Cl, bonded to 2 Ti, with at least one of those over 0.6 Å above it", "height_over_those_Å": 0.27, "Bader_charge_e": -0.6, "Löwdin_charge_e": -0.28, "Cl–Ti": {"length_Å": 2.427, "range_Å": [2.33, 2.51], "ICOHP_eV": -2.92, "ICOBI": 0.5}}], "lowest_and_highest_added_atom_over_the_starting_top_Å": [2.33, 5.75], "mean_distance_to_the_nearest_like_added_atom_Å": {"Cl": 3.2}, "the_surface's_atoms": [{"atoms": "6 Ti, bonded to 1 Cl of the added atoms", "rise_Å": 0.26, "Bader_charge_e": [1.84, 2.06], "change_of_Löwdin_charge_e": 0.17, "back_bonds_an_atom": {"before": 5.0, "kept": 5.0}, "kept_back_bonds": {"to": "N", "length_Å": [2.092, 2.113], "ICOHP_eV": [-3.52, -3.43], "ICOBI": [0.578, 0.564]}}, {"atoms": "2 lifted Ti, bonded to 5 Cl of the added atoms", "rise_Å": 4.37, "Bader_charge_e": [1.84, 2.04], "change_of_Löwdin_charge_e": 0.08, "back_bonds_an_atom": {"before": 5.0, "kept": 0.0, "broken": 5.0}}], "broken_back_bonds_in_the_cell": 10}, "levels_eV": {"work_function_before_and_after": {"r²SCAN+rVV10": [2.8, 6.25], "RPBE": [2.63, 6.01], "rev-vdW-DF2": [3.19, 6.27]}, "its_change": {"r²SCAN+rVV10": 3.45, "RPBE": 3.37, "rev-vdW-DF2": 3.08}}, "other_structures": {"others_that_r²SCAN+rVV10_relaxed_to_within_0.01_to_0.2_eV_a_cell": 1}, "structure": {"about": "Relaxed in r²SCAN+rVV10, in Cartesian Å, and without its 32 deepest atoms.", "cell": [[8.449, 0.0, 0.0], [0.0, 8.449, 0.0], [0.0, 0.0, 26.0]], "added": ["Cl 5.96 6.20 14.13", "Cl 0.79 2.39 13.68", "Cl 0.67 5.74 13.51", "Cl 6.29 0.98 13.51", "Cl 3.21 7.98 13.45", "Cl 3.62 4.09 13.21", "Cl 5.88 6.10 10.91", "Cl 8.12 3.93 10.84", "Cl 8.35 0.12 10.75", "Cl 2.43 2.46 10.75", "Cl 2.36 6.03 10.73", "Cl 4.76 0.55 10.71"], "others": ["Ti 5.24 7.70 12.72", "Ti 1.56 4.03 12.48", "Ti 8.42 0.03 8.55", "Ti 6.18 6.28 8.51", "Ti 8.36 4.12 8.50", "Ti 2.16 6.26 8.46", "Ti 4.31 0.10 8.44", "Ti 2.18 2.25 8.44", "N 0.04 6.36 8.30", "N 2.11 8.43 8.30", "N 0.15 2.10 8.24", "N 4.22 6.49 8.24", "N 6.48 4.39 8.24", "N 6.36 8.28 8.24", "N 1.95 4.24 8.23", "N 4.08 1.98 8.19", "Ti 6.30 4.19 6.41", "Ti 4.26 2.15 6.36", "Ti 6.35 0.02 6.32", "Ti 8.41 2.11 6.31", "Ti 8.44 6.33 6.30", "Ti 4.23 6.31 6.29", "Ti 2.13 4.23 6.28", "Ti 2.11 0.00 6.28", "N 2.11 6.33 6.27", "N 0.00 0.00 6.27", "N 6.33 6.32 6.25", "N 8.43 4.22 6.25", "N 4.24 0.01 6.25", "N 2.12 2.12 6.24", "N 6.34 2.11 6.17", "N 4.23 4.23 6.16"]}, "second_code": {"method": "r²SCAN+rVV10 single points on the same structures, in our DFT code and in VASP (600 eV), in eV. Both use one k-point, so they compare the codes and aren't converged values.", "1/2 Cl₂(g) → Cl(surface)": {"our DFT code": -1.84, "VASP": -1.84}}, "notes_on_the_results": {"doubts": ["In r²SCAN+rVV10 the work function of the slab's held back has moved by -0.25 eV (10%), so the slab is thin for this layer."]}, "run_times": ["r²SCAN+rVV10 relaxation of the starting surface in our DFT code, with other functionals' single points (64 atoms): 906 s on 16 vCPUs (AMD EPYC).", "r²SCAN+rVV10 relaxations of a gas in our DFT code, with other functionals' single points, 7 runs (1 to 5 atoms): 29 to 550 s each on 8 vCPUs (AMD EPYC, Intel Xeon).", "relaxations with the treatment undone, on the learned potential PET-MAD-S (1.6): 18 s on 32 vCPUs (AMD EPYC).", "r²SCAN+rVV10 relaxations of the surfaces that products leave behind, in our DFT code, with other functionals' single points, 2 runs (63 to 71 atoms): 399 to 2,278 s each on 32 vCPUs (AMD EPYC, Intel Xeon).", "basin hopping on the learned potentials PET-MAD-XS and PET-MAD-S (1.6), 2 runs (76 atoms): 1,795 to 1,808 s each on 16 vCPUs (AMD EPYC).", "relaxations with a learned potential, and not DFT, 4 runs (76 atoms): 1 to 30 s each on one shared H100.", "r²SCAN+rVV10 relaxations of a coverage's candidates in our DFT code, with other functionals' single points, 2 runs (76 atoms): 1,987 to 2,853 s each on 32 vCPUs (AMD EPYC, Intel Xeon).", "single point with r²SCAN+rVV10 in our DFT code, 2 runs (64 to 76 atoms): 137 to 390 s each on 16 vCPUs (Intel Xeon)."]}